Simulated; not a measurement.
{"formula": "C7H4BrN", "space_group": "P2_1/c", "property": "refractive index and optical absorption", "method": {"name": "r²SCAN+rVV10 by independent particles, moved to HSE06's gap, without excitons, local fields, phonons or spin–orbit coupling", "program": "dft", "known_error": "In our tests on three crystals of molecules or rare-gas atoms the refractive index was 6 to 9% too high, partly because their relaxed cells are denser than the measured ones."}, "notes": ["Local fields, which are strong in a molecule or a molecular ion, would lower the index most along its bonds, and can halve the birefringence.", "The onsets rest on HSE06's gap, which is too narrow in such crystals, and leave out excitons, which lower a real edge and so take back much of that error, or reverse it. In our two tests, that gap lay 0.3 and 0.4 eV above the measured edge of absorption.", "Coordinates of k are in the reciprocal axes of the conventional cell.", "The remaining notes are on the crystal's structure and ground state.", "In a crystal of molecules, the gap in r²SCAN+rVV10 was typically 35 to 45% narrower than by G₀W₀ in our tests."], "values": {"refractive_index_at_long_wavelengths": 1.84, "electronic_permittivity": 3.39, "refractive_index_at_589_nm": 1.9, "refractive_index_at_589_nm_by_polarisation": {"at 12° from a": 1.64, "along b": 1.93, "at 17° from c": 2.1}, "birefringence_at_long_wavelengths": 0.413, "birefringence_at_589_nm": 0.466, "abbe_number": 20, "onset_of_direct_absorption_at_1_per_μm_eV": 4.57, "onset_above_band_gap_eV": 0.08, "onset_of_direct_absorption_at_10_per_μm_eV": 4.66, "direct_absorption_at_589_nm_per_μm": 0, "efficiency_of_an_ideal_solar_cell_0.5_μm_thick_by_direct_absorption_percent": 0.0}, "structure": {"cell": {"a": 3.828, "b": 10.081, "c": 16.318, "beta": 95.21}, "sites": [["C", "4e", 0.0215, 0.1355, 0.3396], ["C", "4e", 0.0775, 0.1943, 0.483], ["C", "4e", 0.092, 0.6857, 0.5349], ["C", "4e", 0.1332, 0.105, 0.4205], ["C", "4e", 0.1436, 0.7428, 0.6796], ["C", "4e", 0.199, 0.6542, 0.6158], ["C", "4e", 0.2517, 0.7114, 0.7629], ["H", "4e", 0.0631, 0.0668, 0.2905], ["H", "4e", 0.1391, 0.6172, 0.4861], ["H", "4e", 0.1671, 0.1721, 0.5465], ["H", "4e", 0.2649, 0.0114, 0.4338], ["N", "4e", 0.3391, 0.688, 0.8312], ["Br", "4e", 0.41, 0.0126, 0.1401]], "relaxed_in": "r²SCAN+rVV10", "starting_structure": "a measured one from the Crystallography Open Database"}, "ground_state": {"method": "r²SCAN+rVV10", "program": "dft", "energy_above_hull_meV_per_atom": 387, "magnetic_order": "none"}, "notes_on_the_results": {"notes": ["Every transition is moved up by 0.77 eV, which makes the least direct gap 4.51 eV, as in HSE06. That is also its band gap, to within 0.02 eV.", "The transition across r²SCAN+rVV10's least direct gap, at the zone-boundary point k = (0.5, 0, 0), is forbidden or nearly so: its Kane energy 2|p|²/m is under 0.01 eV. The first transition at that point whose mean Kane energy is 1 eV or more lies 0.21 eV higher.", "Some polarisation reaches 1 per μm at 4.56 eV, and at 4.72 eV all of them do, a spread of 0.16 eV. The first polarisation lies along b and the last nearly perpendicular to the bc plane, 90° apart.", "Up to 12 eV, the mean ε₂, smoothed by 0.1 eV, has peaks of 5.3 at 4.9 eV, 5.5 at 5.6 eV, 3.2 at 9.1 eV and 3.2 at 10.9 eV.", "The remaining notes are on the crystal's structure and ground state.", "Its volume ends 5% smaller than in the measured structure from which it began. The calculation leaves out thermal and zero-point expansion."]}, "run_times": {"this_property": ["HSE06 single point with band energies (52 atoms, 10 k-points, bands at 7 k-points): 29 s on 16 vCPUs (AMD EPYC).", "r²SCAN+rVV10 single point with independent-particle optics (52 atoms, 32 k-points, 229 bands, k·p interpolation between the k-points): 70 s on 16 vCPUs (Intel Xeon).", "r²SCAN+rVV10 single point with independent-particle optics (52 atoms, 32 k-points, 1 k-point for the optics, 84 empty bands): 48 s on 16 vCPUs (Intel Xeon).", "Together these used 39 vCPU-minutes."]}}